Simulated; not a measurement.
{"series": "abstraction by a radical, as the crystal changes (reaction: H(g) + SiH₂Cl* → SiH₂* + HCl(g); face: (001)-2×1; cover of the other sites: H; other atom's group: H)", "what_changes": "the crystal", "about": "These values are gathered from the members' own records, and the series may have further members that aren't given here. A pair of members is compared in the methods that have both. The methods disagree on it if two put it in opposite orders, each by more than any stated margin, and it's otherwise too close to tell if one is within that margin. Signs are counted likewise. A percentage is null where the mean size is within the margin. Agreement between methods doesn't show that they're right.", "quantities": [{"quantity": "the barrier from the lowest earlier minimum on the surface to the saddle, in eV", "methods_and_checks": [{"for": ["3C-SiC, at a surface Si atom"], "about": "Plane-wave PAW DFT on slabs in the DFT code, with no zero-point terms. A learned potential proposed the structures, r²SCAN+rVV10 converged them, and any other method is a single point on those. This sort of step missed our check against measurements. Against 3 measured activation energies for an H atom to take hydrogen from silicon or diamond, with zero-point terms added and the lowest of our mechanisms for each, r²SCAN+rVV10 was off by 0.15 eV on average (131% of their mean size), and too low in each. Most of that error is diamond's, as silicon has almost no barrier. RPBE has no dispersion term, so can put a state that dispersion binds, as it does a large adsorbed molecule, far too high. The methods' agreement is therefore also counted without it."}, {"for": ["diamond, at a surface C atom"], "about": "Plane-wave PAW DFT on slabs in the DFT code, with no zero-point terms. A learned potential proposed the structures, r²SCAN+rVV10 converged them, and any other method is a single point on those. This sort of step missed our check against measurements. Against 3 measured activation energies for an H atom to take hydrogen from silicon or diamond, with zero-point terms added and the lowest of our mechanisms for each, r²SCAN+rVV10 was off by 0.15 eV on average (131% of their mean size), and too low in each. Most of that error is diamond's, as silicon has almost no barrier. RPBE has no dispersion term, so can put a state that dispersion binds, as it does a large adsorbed molecule, far too high. The methods' agreement is therefore also counted without it. A value “on a cluster” is a hybrid's on the slab, corrected to the named method on a cluster that is cut from it, and so isn't independent of that hybrid's."}], "members": [{"member": "3C-SiC, at a surface Si atom", "r²SCAN+rVV10": 0.45, "HSE06-D3(BJ)": 0.56, "rev-vdW-DF2": 0.31, "RPBE": 0.32, "ωB97M-V": 0.7}, {"member": "diamond, at a surface C atom", "note": "Its radical was aimed by rule.", "r²SCAN+rVV10": 0.57, "CCSD(T) on a cluster": 0.83, "HSE06-D3(BJ)": 0.66, "rev-vdW-DF2": 0.42, "RPBE": 0.34, "ωB97M-V": 0.82}], "agreement": {"margin": 0.03, "all methods but RPBE and CCSD(T) on a cluster": {"on_each_member's_sign": {"agree": 2, "disagree": 0}, "on_each_pair's_order": {"agree": 1, "disagree": 0}}, "all methods": {"on_each_member's_sign": {"agree": 2, "disagree": 0}, "on_each_pair's_order": {"agree": 0, "disagree": 0, "too_close_to_tell": 1}}, "HSE06-D3(BJ) against r²SCAN+rVV10": {"on_each_member's_sign": {"agree": 2, "disagree": 0}, "on_each_pair's_order": {"agree": 1, "disagree": 0}, "mean_difference": 0.1, "mean_absolute_difference_as_percent_of_the_mean_size": 19.6, "mean_absolute_difference_in_changes_between_members_as_percent_of_their_mean_size": 16.7}, "rev-vdW-DF2 against r²SCAN+rVV10": {"on_each_member's_sign": {"agree": 2, "disagree": 0}, "on_each_pair's_order": {"agree": 1, "disagree": 0}, "mean_difference": -0.145, "mean_absolute_difference_as_percent_of_the_mean_size": 28.4, "mean_absolute_difference_in_changes_between_members_as_percent_of_their_mean_size": 8.3}, "ωB97M-V against r²SCAN+rVV10": {"on_each_member's_sign": {"agree": 2, "disagree": 0}, "on_each_pair's_order": {"agree": 1, "disagree": 0}, "mean_difference": 0.25, "mean_absolute_difference_as_percent_of_the_mean_size": 49.0, "mean_absolute_difference_in_changes_between_members_as_percent_of_their_mean_size": 0.0}, "RPBE against r²SCAN+rVV10": {"on_each_member's_sign": {"agree": 2, "disagree": 0}, "on_each_pair's_order": {"agree": 0, "disagree": 0, "too_close_to_tell": 1}, "mean_difference": -0.18, "mean_absolute_difference_as_percent_of_the_mean_size": 35.3, "mean_absolute_difference_in_changes_between_members_as_percent_of_their_mean_size": 83.3}}}, {"quantity": "the largest rise on the whole way from the reactants to the products, any desorption included, in eV", "methods_and_checks": [{"for": ["3C-SiC, at a surface Si atom"], "about": "Plane-wave PAW DFT on slabs in the DFT code, with no zero-point terms. A learned potential proposed the structures, r²SCAN+rVV10 converged them, and any other method is a single point on those. This sort of step missed our check against measurements. Against 3 measured activation energies for an H atom to take hydrogen from silicon or diamond, with zero-point terms added and the lowest of our mechanisms for each, r²SCAN+rVV10 was off by 0.15 eV on average (131% of their mean size), and too low in each. Most of that error is diamond's, as silicon has almost no barrier. RPBE has no dispersion term, so can put a state that dispersion binds, as it does a large adsorbed molecule, far too high. The methods' agreement is therefore also counted without it."}, {"for": ["diamond, at a surface C atom"], "about": "Plane-wave PAW DFT on slabs in the DFT code, with no zero-point terms. A learned potential proposed the structures, r²SCAN+rVV10 converged them, and any other method is a single point on those. This sort of step missed our check against measurements. Against 3 measured activation energies for an H atom to take hydrogen from silicon or diamond, with zero-point terms added and the lowest of our mechanisms for each, r²SCAN+rVV10 was off by 0.15 eV on average (131% of their mean size), and too low in each. Most of that error is diamond's, as silicon has almost no barrier. RPBE has no dispersion term, so can put a state that dispersion binds, as it does a large adsorbed molecule, far too high. The methods' agreement is therefore also counted without it. A value “on a cluster” is a hybrid's on the slab, corrected to the named method on a cluster that is cut from it, and so isn't independent of that hybrid's."}], "members": [{"member": "3C-SiC, at a surface Si atom", "r²SCAN+rVV10": 0.45, "HSE06-D3(BJ)": 0.56, "rev-vdW-DF2": 0.31, "RPBE": 0.42, "ωB97M-V": 0.74}, {"member": "diamond, at a surface C atom", "note": "Its radical was aimed by rule.", "r²SCAN+rVV10": 0.57, "CCSD(T) on a cluster": 0.85, "HSE06-D3(BJ)": 0.66, "rev-vdW-DF2": 0.42, "RPBE": 0.43, "ωB97M-V": 0.86}], "agreement": {"margin": 0.03, "all methods but RPBE and CCSD(T) on a cluster": {"on_each_member's_sign": {"agree": 2, "disagree": 0}, "on_each_pair's_order": {"agree": 1, "disagree": 0}}, "all methods": {"on_each_member's_sign": {"agree": 2, "disagree": 0}, "on_each_pair's_order": {"agree": 0, "disagree": 0, "too_close_to_tell": 1}}, "HSE06-D3(BJ) against r²SCAN+rVV10": {"on_each_member's_sign": {"agree": 2, "disagree": 0}, "on_each_pair's_order": {"agree": 1, "disagree": 0}, "mean_difference": 0.1, "mean_absolute_difference_as_percent_of_the_mean_size": 19.6, "mean_absolute_difference_in_changes_between_members_as_percent_of_their_mean_size": 16.7}, "rev-vdW-DF2 against r²SCAN+rVV10": {"on_each_member's_sign": {"agree": 2, "disagree": 0}, "on_each_pair's_order": {"agree": 1, "disagree": 0}, "mean_difference": -0.145, "mean_absolute_difference_as_percent_of_the_mean_size": 28.4, "mean_absolute_difference_in_changes_between_members_as_percent_of_their_mean_size": 8.3}, "ωB97M-V against r²SCAN+rVV10": {"on_each_member's_sign": {"agree": 2, "disagree": 0}, "on_each_pair's_order": {"agree": 1, "disagree": 0}, "mean_difference": 0.29, "mean_absolute_difference_as_percent_of_the_mean_size": 56.9, "mean_absolute_difference_in_changes_between_members_as_percent_of_their_mean_size": 0.0}, "RPBE against r²SCAN+rVV10": {"on_each_member's_sign": {"agree": 2, "disagree": 0}, "on_each_pair's_order": {"agree": 0, "disagree": 0, "too_close_to_tell": 1}, "mean_difference": -0.085, "mean_absolute_difference_as_percent_of_the_mean_size": 16.7, "mean_absolute_difference_in_changes_between_members_as_percent_of_their_mean_size": 91.7}}}, {"quantity": "the saddle's energy from the gas, in eV", "methods_and_checks": [{"for": ["3C-SiC, at a surface Si atom"], "about": "Plane-wave PAW DFT on slabs in the DFT code, with no zero-point terms. A learned potential proposed the structures, r²SCAN+rVV10 converged them, and any other method is a single point on those. This sort of step missed our check against measurements. Against 3 measured activation energies for an H atom to take hydrogen from silicon or diamond, with zero-point terms added and the lowest of our mechanisms for each, r²SCAN+rVV10 was off by 0.15 eV on average (131% of their mean size), and too low in each. Most of that error is diamond's, as silicon has almost no barrier. RPBE has no dispersion term, so can put a state that dispersion binds, as it does a large adsorbed molecule, far too high. The methods' agreement is therefore also counted without it."}, {"for": ["diamond, at a surface C atom"], "about": "Plane-wave PAW DFT on slabs in the DFT code, with no zero-point terms. A learned potential proposed the structures, r²SCAN+rVV10 converged them, and any other method is a single point on those. This sort of step missed our check against measurements. Against 3 measured activation energies for an H atom to take hydrogen from silicon or diamond, with zero-point terms added and the lowest of our mechanisms for each, r²SCAN+rVV10 was off by 0.15 eV on average (131% of their mean size), and too low in each. Most of that error is diamond's, as silicon has almost no barrier. RPBE has no dispersion term, so can put a state that dispersion binds, as it does a large adsorbed molecule, far too high. The methods' agreement is therefore also counted without it. A value “on a cluster” is a hybrid's on the slab, corrected to the named method on a cluster that is cut from it, and so isn't independent of that hybrid's."}], "members": [{"member": "3C-SiC, at a surface Si atom", "r²SCAN+rVV10": 0.36, "HSE06-D3(BJ)": 0.52, "rev-vdW-DF2": 0.23, "RPBE": 0.42, "ωB97M-V": 0.74}, {"member": "diamond, at a surface C atom", "note": "Its radical was aimed by rule.", "r²SCAN+rVV10": 0.48, "CCSD(T) on a cluster": 0.85, "HSE06-D3(BJ)": 0.63, "rev-vdW-DF2": 0.32, "RPBE": 0.43, "ωB97M-V": 0.86}], "agreement": {"margin": 0.03, "all methods but RPBE and CCSD(T) on a cluster": {"on_each_member's_sign": {"agree": 2, "disagree": 0}, "on_each_pair's_order": {"agree": 1, "disagree": 0}}, "all methods": {"on_each_member's_sign": {"agree": 2, "disagree": 0}, "on_each_pair's_order": {"agree": 0, "disagree": 0, "too_close_to_tell": 1}}, "HSE06-D3(BJ) against r²SCAN+rVV10": {"on_each_member's_sign": {"agree": 2, "disagree": 0}, "on_each_pair's_order": {"agree": 1, "disagree": 0}, "mean_difference": 0.155, "mean_absolute_difference_as_percent_of_the_mean_size": 36.9, "mean_absolute_difference_in_changes_between_members_as_percent_of_their_mean_size": 8.3}, "rev-vdW-DF2 against r²SCAN+rVV10": {"on_each_member's_sign": {"agree": 2, "disagree": 0}, "on_each_pair's_order": {"agree": 1, "disagree": 0}, "mean_difference": -0.145, "mean_absolute_difference_as_percent_of_the_mean_size": 34.5, "mean_absolute_difference_in_changes_between_members_as_percent_of_their_mean_size": 25.0}, "ωB97M-V against r²SCAN+rVV10": {"on_each_member's_sign": {"agree": 2, "disagree": 0}, "on_each_pair's_order": {"agree": 1, "disagree": 0}, "mean_difference": 0.38, "mean_absolute_difference_as_percent_of_the_mean_size": 90.5, "mean_absolute_difference_in_changes_between_members_as_percent_of_their_mean_size": 0.0}, "RPBE against r²SCAN+rVV10": {"on_each_member's_sign": {"agree": 2, "disagree": 0}, "on_each_pair's_order": {"agree": 0, "disagree": 0, "too_close_to_tell": 1}, "mean_difference": 0.005, "mean_absolute_difference_as_percent_of_the_mean_size": 13.1, "mean_absolute_difference_in_changes_between_members_as_percent_of_their_mean_size": 91.7}}}, {"quantity": "the adsorption energy, in eV", "methods_and_checks": [{"for": ["3C-SiC, at a surface Si atom"], "about": "Plane-wave PAW DFT on slabs in the DFT code, with no zero-point terms. A learned potential proposed the structures, r²SCAN+rVV10 converged them, and any other method is a single point on those. This sort of step missed our check against measurements. Against 3 measured activation energies for an H atom to take hydrogen from silicon or diamond, with zero-point terms added and the lowest of our mechanisms for each, r²SCAN+rVV10 was off by 0.15 eV on average (131% of their mean size), and too low in each. Most of that error is diamond's, as silicon has almost no barrier. RPBE has no dispersion term, so can put a state that dispersion binds, as it does a large adsorbed molecule, far too high. The methods' agreement is therefore also counted without it."}, {"for": ["diamond, at a surface C atom"], "about": "Plane-wave PAW DFT on slabs in the DFT code, with no zero-point terms. A learned potential proposed the structures, r²SCAN+rVV10 converged them, and any other method is a single point on those. This sort of step missed our check against measurements. Against 3 measured activation energies for an H atom to take hydrogen from silicon or diamond, with zero-point terms added and the lowest of our mechanisms for each, r²SCAN+rVV10 was off by 0.15 eV on average (131% of their mean size), and too low in each. Most of that error is diamond's, as silicon has almost no barrier. RPBE has no dispersion term, so can put a state that dispersion binds, as it does a large adsorbed molecule, far too high. The methods' agreement is therefore also counted without it. A value “on a cluster” is a hybrid's on the slab, corrected to the named method on a cluster that is cut from it, and so isn't independent of that hybrid's."}], "members": [{"member": "3C-SiC, at a surface Si atom", "r²SCAN+rVV10": -0.09, "HSE06-D3(BJ)": -0.04, "rev-vdW-DF2": -0.09, "RPBE": 0.1, "ωB97M-V": 0.03}, {"member": "diamond, at a surface C atom", "note": "Its radical was aimed by rule.", "r²SCAN+rVV10": -0.1, "CCSD(T) on a cluster": 0.01, "HSE06-D3(BJ)": -0.03, "rev-vdW-DF2": -0.1, "RPBE": 0.09, "ωB97M-V": 0.04}], "agreement": {"margin": 0.03, "all methods but RPBE and CCSD(T) on a cluster": {"on_each_member's_sign": {"agree": 0, "disagree": 1, "too_close_to_tell": 1}, "on_each_pair's_order": {"agree": 0, "disagree": 0, "too_close_to_tell": 1}}, "all methods": {"on_each_member's_sign": {"agree": 0, "disagree": 2}, "on_each_pair's_order": {"agree": 0, "disagree": 0, "too_close_to_tell": 1}}, "HSE06-D3(BJ) against r²SCAN+rVV10": {"on_each_member's_sign": {"agree": 1, "disagree": 0, "too_close_to_tell": 1}, "on_each_pair's_order": {"agree": 0, "disagree": 0, "too_close_to_tell": 1}, "mean_difference": 0.06, "mean_absolute_difference_as_percent_of_the_mean_size": 63.2, "mean_absolute_difference_in_changes_between_members_as_percent_of_their_mean_size": null}, "rev-vdW-DF2 against r²SCAN+rVV10": {"on_each_member's_sign": {"agree": 2, "disagree": 0}, "on_each_pair's_order": {"agree": 0, "disagree": 0, "too_close_to_tell": 1}, "mean_difference": 0.0, "mean_absolute_difference_as_percent_of_the_mean_size": 0.0, "mean_absolute_difference_in_changes_between_members_as_percent_of_their_mean_size": null}, "ωB97M-V against r²SCAN+rVV10": {"on_each_member's_sign": {"agree": 0, "disagree": 1, "too_close_to_tell": 1}, "on_each_pair's_order": {"agree": 0, "disagree": 0, "too_close_to_tell": 1}, "mean_difference": 0.13, "mean_absolute_difference_as_percent_of_the_mean_size": 136.8, "mean_absolute_difference_in_changes_between_members_as_percent_of_their_mean_size": null}, "RPBE against r²SCAN+rVV10": {"on_each_member's_sign": {"agree": 0, "disagree": 2}, "on_each_pair's_order": {"agree": 0, "disagree": 0, "too_close_to_tell": 1}, "mean_difference": 0.19, "mean_absolute_difference_as_percent_of_the_mean_size": 200.0, "mean_absolute_difference_in_changes_between_members_as_percent_of_their_mean_size": null}}}, {"quantity": "the reaction energy, in eV"}]}